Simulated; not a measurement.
{"formula": "Rh2Ge3Se3", "space_group": "R-3", "property": "spin–orbit splittings at the band edges", "method": {"name": "r²SCAN with spin–orbit coupling", "program": "dft", "known_error": "In our tests on 11 semiconductors with no atom heavier than tellurium, r²SCAN's split-off energies were typically 5% under the measured ones (in Carrier and Wei, arXiv:cond-mat/0403409), while its gaps are usually too narrow, and its spin splittings have had only one test against measurement (Sakano et al., arXiv:1205.3005)."}, "notes": ["The bands, and so the gap, were made self-consistent with spin–orbit coupling, with no atom moved.", "The crystal has an inversion, which with time reversal keeps every level twofold, so no band's spins are split."], "structure": {"cell": {"a": 12.125, "c": 14.93}, "sites": [["Rh", "6c", 0, 0, 0.2469], ["Rh", "18f", 0.0011, 0.4973, 0.2491], ["Ge", "18f", 0.0106, 0.174, 0.8391], ["Ge", "18f", 0.0587, 0.6036, 0.106], ["Se", "18f", 0.0242, 0.1866, 0.3338], ["Se", "18f", 0.0509, 0.597, 0.5966]], "relaxed_in": "r²SCAN", "starting_structure": "a calculated one from the Materials Project"}, "values": {"r²SCAN_gap_without_the_coupling_eV": 0.65, "r²SCAN_gap_with_the_coupling_eV": 0.64, "valence_top_at": "Γ", "conduction_bottom_at": "Γ", "valence_spin_splitting_meV": 0, "valence_spin_splitting_coefficient_α_eV_Å": 0, "conduction_spin_splitting_meV": 0, "conduction_spin_splitting_coefficient_α_eV_Å": 0}, "ground_state": {"method": "r²SCAN", "program": "dft", "energy_above_hull_meV_per_atom": 0, "magnetic_order": "none"}, "notes_on_the_results": {"notes": ["Without the coupling, neither edge is a threefold level that lies clear of the other bands, so no split-off energy is given.", "The remaining notes are on the crystal's structure and ground state.", "At its size, the gap in r²SCAN is typically 20 to 40% too narrow, by our tests, and can be under half the real one."]}, "run_times": {"this_property": ["r²SCAN+SOC single point with band energies (32 atoms, 32 k-points, with a search for the band edges over many further k-points): 65 s on 16 vCPUs (AMD EPYC)."]}}